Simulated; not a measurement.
{"conductor": "Ir (fcc)", "boundary": "Σ9 (114)[1-10] symmetric tilt boundary", "disorientation_deg": 38.9, "guest": "N", "series": ["The resistance that guests add to the Σ9 (114)[1-10] symmetric tilt boundary of Ir (fcc)", "The resistance that N adds to conductors' grain boundaries"], "method": "Landauer transmission at zero bias between two semi-infinite perfect crystals, from plane-wave PAW DFT in our DFT code, in r²SCAN, PBEsol, LAK (the meta-GGA of Lebeda, Aschebrock and Kümmel) and PBEsol+SOC (with spin–orbit coupling), all on one structure. The junction's potential comes from a slab of 118 atoms, with about 15 Å or more of each crystal, k-points that span 38 Å or more, a Gaussian smearing of 0.1 eV and no search for lower electronic states. Each crystal's potential comes from a bulk run of its own. The plane waves fade out smoothly around 570 eV in r²SCAN, 480 eV in PBEsol, 570 eV in LAK and 480 eV in PBEsol+SOC. The conductance per area, G, is averaged over the electrons' energies at 300 K, with the atoms at rest, and is summed over 528 inequivalent k-points in r²SCAN, which the program refined. With G₁ and G₂ the perfect crystals' ballistic conductances, the specific resistance is 1/G − (1/G₁ + 1/G₂)/2, a formula that takes the arriving electrons' directions to be randomised. 1 fΩ m² is 10⁻¹⁵ Ω m². Those sizes and methods are of the cell with 3.19 guests per nm². The clean boundary has the same cutoffs, in its own repeat.", "structure_found_by": "The clean boundary is flat, ordered and at 0 K. 18,417 trials on interatomic potentials, ranked by the learned potential PET-MAD, proposed its forms. r²SCAN relaxed the best in a periodic bicrystal, whose boundaries are about 12 Å apart, and this is the lowest that ended soundly, or the simplest that ties with it. It was then set between two perfect crystals at r²SCAN's lattice, which were held at the offset of that bicrystal's grains, and r²SCAN relaxed the 23 Å between them again, in a slab with about 7 Å or more of each. At 0.8 guests per nm², a learned potential proposed the guest's sites, r²SCAN relaxed 7 of them, and the lowest sound one was taken. Each denser cell starts from that site in a smaller repeat, with no new search, so it needn't be the lowest form at its coverage, and whether it would form wasn't calculated. Every cell was relaxed as a bicrystal with guests at one of its two boundaries, whose grains could part and slide, and then between perfect crystals as the clean one was. The guests are an ordered array, and not a random one. The dilute guest had no moment over 0.1 μB, so no cell has spin.", "tests": "On 15 ordered grain boundaries in 11 conductors, 25 Å of each crystal in the slab changed the resistance by at most 0.5%. Relaxing a region about 10 Å thicker around each of those boundaries changed its resistance by at most 2%. As a second code, SIESTA with TBtrans repeated 200 of our smaller ordered boundaries in PBEsol, on the same structures and by the same formula. Of those, 95 had a guest, and 183 were drawn at random. It gave no result on 2 more. Our DFT code's whole resistance differed from SIESTA's by a median 1.3%, and by at most 20%. In seven null tests, in which the guest was the host's own atom in a shaken supercell, the resistance came within 1.5% of the clean boundary's, and our margin for a real change is twice that. Without the refined run, what the guests add in the main method moved by a median 0.2% of the clean boundary's resistance, and by at most 3%, in 51 cells of 19 cases. A null test at copper's coherent twin was then 3.6% off, so without that run the margin is 7% at a boundary that reflects under a tenth.", "lab_check": "We found no usable measurement of what a known amount of an impurity adds to a boundary's resistance. On elemental metals' clean boundaries this method missed its lab check, as in earlier studies, since real polycrystals resisted up to several times as much.", "doubts": ["Some of these results are doubtful; see the notes after them."], "the_dilute_site": {"about": "In r²SCAN, PBEsol and RPBE, on r²SCAN's structures, scaled to each method's lattice, at a fixed length and at 0 K. A negative energy favours the boundary over the guest's lowest site in the bulk. In 20 tests, twice the area moved such an energy by about 0.04 eV on average (3 to 6% of the mean size), and by 0.2 eV at most. The lab check above isn't of these energies.", "sort": "an added atom", "distance_from_the_boundary's_plane_A": 0.48, "segregation_energy_eV": {"r²SCAN": -1.55, "PBEsol": -1.75, "RPBE": -1.42}}, "by_coverage": [{"guests_per_nm2": 0.8, "guests'_spacing_along_their_rows_and_between_those_A": [10.9, 11.5], "doubts": ["Some of these results are doubtful; see the notes after them."], "results": {"r²SCAN": {"specific_resistance_fOhm_m2": 0.551, "conductance_per_fOhm_m2": 0.9613, "perfect_crystal's_ballistic_conductance_per_fOhm_m2": 2.04, "percent_of_channels_reflected": 53.0, "program's_estimate_of_the_k_sum's_error_in_the_conductance_percent": 0.7}, "PBEsol": {"specific_resistance_fOhm_m2": 0.546, "conductance_per_fOhm_m2": 0.9699, "perfect_crystal's_ballistic_conductance_per_fOhm_m2": 2.06, "percent_of_channels_reflected": 52.9, "program's_estimate_of_the_k_sum's_error_in_the_conductance_percent": 0.9}, "LAK": {"specific_resistance_fOhm_m2": 0.571, "conductance_per_fOhm_m2": 0.9362, "perfect_crystal's_ballistic_conductance_per_fOhm_m2": 2.01, "percent_of_channels_reflected": 53.5, "program's_estimate_of_the_k_sum's_error_in_the_conductance_percent": 0.8}, "PBEsol+SOC": {"no_result": "It ran out of memory."}}, "clean_boundary's_specific_resistance_fOhm_m2": {"r²SCAN": 0.55, "PBEsol": 0.543, "LAK": 0.57, "PBEsol+SOC": 0.584}, "added_resistance_fOhm_m2": {"r²SCAN": 0.001, "PBEsol": 0.003, "LAK": 0.002}, "added_as_percent_of_the_clean": {"r²SCAN": 0, "PBEsol": 0, "LAK": 0}, "agreement": "The change is within our margin of 3% in every method.", "in_r²SCAN": {"guest's_neighbours_within_1.25_times_its_shortest_bonds_A": {"Ir": [2.03, 2.03, 2.03, 2.04, 2.12]}, "widening_over_the_clean_boundary_A": 0.04, "grains'_slide_from_the_start_A": 0.0, "largest_change_in_a_distance_under_3.5_A_from_the_start_A": 0.02, "guest's_Bader_charge_e": -0.94}, "notes_on_the_results": {"doubts": ["In r²SCAN and PBEsol and LAK this cell or the clean one lacks the second, refined self-consistent run, so their difference is less sure."]}}, {"guests_per_nm2": 3.19, "guests'_spacing_along_their_rows_and_between_those_A": [2.7, 11.5], "doubts": ["Some of these results are doubtful; see the notes after them."], "results": {"r²SCAN": {"specific_resistance_fOhm_m2": 0.613, "conductance_per_fOhm_m2": 0.9089, "perfect_crystal's_ballistic_conductance_per_fOhm_m2": 2.05, "percent_of_channels_reflected": 55.7, "program's_estimate_of_the_k_sum's_error_in_the_conductance_percent": 0.8}, "PBEsol": {"specific_resistance_fOhm_m2": 0.6, "conductance_per_fOhm_m2": 0.9227, "perfect_crystal's_ballistic_conductance_per_fOhm_m2": 2.07, "percent_of_channels_reflected": 55.3, "program's_estimate_of_the_k_sum's_error_in_the_conductance_percent": 0.8}, "LAK": {"specific_resistance_fOhm_m2": 0.641, "conductance_per_fOhm_m2": 0.8809, "perfect_crystal's_ballistic_conductance_per_fOhm_m2": 2.02, "percent_of_channels_reflected": 56.4, "program's_estimate_of_the_k_sum's_error_in_the_conductance_percent": 0.7}, "PBEsol+SOC": {"specific_resistance_fOhm_m2": 0.641, "conductance_per_fOhm_m2": 0.8665, "perfect_crystal's_ballistic_conductance_per_fOhm_m2": 1.95, "percent_of_channels_reflected": 55.5, "program's_estimate_of_the_k_sum's_error_in_the_conductance_percent": 0.8}}, "clean_boundary's_specific_resistance_fOhm_m2": {"r²SCAN": 0.55, "PBEsol": 0.543, "LAK": 0.57, "PBEsol+SOC": 0.584}, "added_resistance_fOhm_m2": {"r²SCAN": 0.063, "PBEsol": 0.057, "LAK": 0.071, "PBEsol+SOC": 0.057}, "added_as_percent_of_the_clean": {"r²SCAN": 11, "PBEsol": 10, "LAK": 12, "PBEsol+SOC": 10}, "agreement": "All 4 methods with a value have it raise the resistance, by 10% to 12%.", "in_r²SCAN": {"guest's_neighbours_within_1.25_times_its_shortest_bonds_A": {"Ir": [1.97, 2.03, 2.04, 2.04, 2.47]}, "widening_over_the_clean_boundary_A": 0.14, "grains'_slide_from_the_start_A": 0.16, "largest_change_in_a_distance_under_3.5_A_from_the_start_A": 0.3, "guest's_Bader_charge_e": -0.89}, "notes_on_the_results": {"doubts": ["In r²SCAN and PBEsol and LAK and PBEsol+SOC this cell or the clean one lacks the second, refined self-consistent run, so their difference is less sure."]}}], "the_boundary": {"about": "In r²SCAN, for the clean boundary in the periodic bicrystal. A bond joins atoms within 3.28 Å. An atom is disturbed if its neighbours lie, as a root mean square, over a tenth of the shortest bond from their places in either grain.", "lattice_constants_A": [3.845, 3.845, 3.845], "energy_J_m2": 1.63, "excess_volume_A3_per_A2": 0.31, "repeat's_area_A2": 31.4, "the_boundary's_plane_is": "no mirror or glide plane", "disturbed_atoms_per_nm2": 38.3, "net_bonds_missing_per_nm2": 19.1, "shortest_distances_A": {"bicrystal": {"Ir–Ir": 2.56}, "bulk": {"Ir–Ir": 2.72}}}, "structure_at_3.19_guests_per_nm2": {"guest's_place_among_the_atoms_between_counted_from_0": 25, "repeat_in_the_plane_A": [[2.7188, 0.0, 0.0], [0.0, 11.5349, 0.0]], "lower_crystal": {"fills_the_heights_below_A": 0.014, "vectors_A": [[-2.7188, 0.0, 0.0], [0.0, -11.5349, 0.0], [1.3594, -4.4858, 0.4531]], "atoms_A": [["Ir", 2.04, 1.352, 5.678]]}, "atoms_between_A": [["Ir", 2.04, 9.042, 0.248], ["Ir", 0.68, 4.562, 0.698], ["Ir", 2.04, 0.068, 1.143], ["Ir", 0.68, 7.125, 1.607], ["Ir", 2.04, 2.636, 2.038], ["Ir", 0.68, 9.69, 2.523], ["Ir", 2.04, 5.202, 2.965], ["Ir", 0.68, 0.712, 3.394], ["Ir", 2.04, 7.773, 3.879], ["Ir", 0.68, 3.266, 4.297], ["Ir", 2.04, 10.343, 4.788], ["Ir", 0.68, 5.86, 5.229], ["Ir", 2.04, 1.333, 5.66], ["Ir", 0.68, 8.44, 6.149], ["Ir", 2.04, 3.905, 6.525], ["Ir", 0.68, 10.953, 7.085], ["Ir", 2.04, 6.55, 7.5], ["Ir", 0.68, 1.943, 7.895], ["Ir", 2.04, 9.04, 8.484], ["Ir", 0.68, 4.642, 8.676], ["Ir", 2.039, 0.05, 9.463], ["Ir", 0.68, 7.081, 9.88], ["Ir", 2.04, 2.814, 9.968], ["Ir", 0.68, 9.567, 10.793], ["Ir", 0.68, 4.812, 11.258], ["N", 2.04, 0.771, 11.362], ["Ir", 0.68, 2.079, 12.141], ["Ir", 2.04, 6.883, 12.298], ["Ir", 2.039, 10.835, 12.678], ["Ir", 2.04, 4.186, 13.428], ["Ir", 0.68, 8.751, 13.748], ["Ir", 2.04, 1.646, 14.395], ["Ir", 0.68, 6.197, 14.654], ["Ir", 2.04, 10.635, 15.25], ["Ir", 0.68, 3.583, 15.667], ["Ir", 2.04, 8.064, 16.047], ["Ir", 0.68, 1.0, 16.591], ["Ir", 2.04, 5.504, 16.965], ["Ir", 0.68, 9.982, 17.462], ["Ir", 2.04, 2.942, 17.929], ["Ir", 0.68, 7.434, 18.326], ["Ir", 2.04, 0.377, 18.842], ["Ir", 0.68, 4.876, 19.245], ["Ir", 2.04, 9.348, 19.717], ["Ir", 0.68, 2.302, 20.185], ["Ir", 2.04, 6.791, 20.609], ["Ir", 0.68, 11.266, 21.089], ["Ir", 2.04, 4.229, 21.522], ["Ir", 0.68, 8.706, 21.984], ["Ir", 2.04, 1.659, 22.438], ["Ir", 0.68, 6.147, 22.879], ["Ir", 2.04, 10.628, 23.345]], "upper_crystal": {"fills_the_heights_above_A": 23.568, "vectors_A": [[2.7188, 0.0, 0.0], [0.0, 11.5349, 0.0], [-1.3594, 4.4858, 0.4531]], "atoms_A": [["Ir", 0.68, 9.99, 17.451]]}}, "notes_on_the_results": {"doubts": ["Few or none of the search's random starts led straight to this form, so a lower one may well exist."]}, "run_times": ["r²SCAN relaxation between two leads, in our DFT code (81 atoms): 20 s on one H200.", "r²SCAN relaxation of a bicrystal and its third vector, in our DFT code, 2 runs (200 to 201 atoms): 287 to 398 s each on 32 vCPUs (AMD EPYC).", "r²SCAN relaxation between two leads, in our DFT code, in which at least one calculation stopped for want of memory: 1,197 s on 32 vCPUs (AMD EPYC 9755).", "r²SCAN relaxation between two leads, in our DFT code (325 atoms): 117 s on one H100.", "r²SCAN transmission in our DFT code (469 atoms): 4,247 s on one H100.", "PBEsol transmission in our DFT code (469 atoms): 1,326 s on one H100.", "LAK transmission in our DFT code (469 atoms): 3,988 s on one H100.", "transmission in our DFT code, with no result as it ran out of memory, 3 runs: 44 to 58 s each on one H100.", "PBEsol+SOC transmission in our DFT code, in which at least one calculation stopped for want of memory, 3 runs: 3 s each on 32 vCPUs (AMD EPYC, Intel Xeon).", "r²SCAN transmission in our DFT code, 2 runs (117 to 118 atoms): 1,799 to 3,119 s each on 32 vCPUs (Intel Xeon).", "PBEsol transmission in our DFT code, 2 runs (117 to 118 atoms): 1,134 to 2,628 s each on 32 vCPUs (AMD EPYC 9755, Intel Xeon).", "LAK transmission in our DFT code, 2 runs (117 to 118 atoms): 1,402 to 4,209 s each on 32 vCPUs (AMD EPYC 9755, Intel Xeon).", "PBEsol+SOC transmission in our DFT code, 2 runs (117 to 118 atoms): 293 to 486 s each on one H100.", "r²SCAN relaxation of a bicrystal and its third vector, in our DFT code, 2 runs (50 to 51 atoms): 148 to 351 s each on 16 vCPUs (Intel Xeon).", "r²SCAN relaxation between two leads, in our DFT code (82 atoms): 410 s on 32 vCPUs (Intel Xeon)."]}